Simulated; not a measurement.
{"formula": "ScAg3Au", "space_group": "I4/m", "property": "random alloy", "of": {"alloy": "Sc(Ag1-xAux)4", "x": 0.25}, "method": {"name": "r²SCAN on a special quasirandom cell of 60 atoms, at 0 K and without the entropy of mixing", "program": "The DFT code, and icet 4.0 for the arrangement", "known_error": "We have no test on such alloys, and in our tests on eight alloys of two metals, the mixing energy missed the measured or fitted one by 17 meV per atom on average, and by 48 in Cu–Au."}, "notes": ["Neither end member was found to have moments, and the cell was calculated without spin.", "The distances are means over each shared site's 12 nearest atoms.", "The formation energy is relative to hcp Sc (ferromagnetic in r²SCAN, unlike the real metal; the moments lower that metal by about 40 meV per Sc atom), fcc Ag and fcc Au."], "structure": {"cell": {"a": 6.598, "c": 4.072}, "sites": [["Sc", "2a", 0, 0, 0], [{"Ag": 0.75, "Au": 0.25}, "8h", 0.2005, 0.3999, 0]], "relaxed_in": "r²SCAN", "starting_structure": "one between the relaxed ScAg4 and ScAu4, both begun in the structure of ScAg4, which is a measured one from the Crystallography Open Database"}, "values": {"mixing_energy_meV_per_atom": -32.4, "interaction_parameter_eV_per_shared_site": -0.216, "formation_energy_eV_per_atom": -0.318, "density_g_per_cm3": 10.6, "volume_Å3_per_atom": 17.73, "volume_above_vegards_law_percent": -0.1, "mean_nearest_neighbour_distances_Å": {"Sc–Ag": 2.94, "Sc–Au": 2.88, "Ag–Ag": 2.92, "Ag–Au": 2.94, "Au–Au": 2.98}}, "ground_state": {"method": "r²SCAN", "program": "dft", "energy_above_hull_meV_per_atom": 51}, "notes_on_the_results": {"notes": ["Among measured and predicted phases the hull is of ScAgAu (I4mm) and Ag, and lies 83 meV per atom below the end members in this structure, from which the mixing energy is taken.", "The mixing energy takes the end members on the cell's own k-points, and would be −31.9 meV per atom with them on their usual meshes. In our tests on small cells of metals, the k-points left errors of up to 4 meV per atom in the mixing energy.", "The structure is the supercell's average, in ScAg4's symmetry, and the atoms lie up to 0.11 Å from its sites. A learned potential took the relaxation's first steps, and DFT finished it."]}, "run_times": {"this_property": ["r²SCAN single point, 7 runs: from 7 s (5 atoms, 96 k-points, spin-polarised) to 16 s (10 atoms, 180 k-points, spin-polarised, light settings) on 4 vCPUs (AMD EPYC), summing to 67 s.", "r²SCAN single point, 2 runs (10 atoms, 180 k-points, spin-polarised, light settings): 9 to 10 s each on 16 vCPUs (AMD EPYC).", "r²SCAN relaxation (5 atoms, 384 k-points, 7 steps): 16 s on 4 vCPUs (AMD EPYC).", "r²SCAN single point with band energies (5 atoms, 500 k-points, bands at 366 k-points): 22 s on 4 vCPUs (AMD EPYC).", "The learned potential PET-MAD, first guess at the structure, which DFT may not use (5 atoms): 7 s on 4 vCPUs (AMD EPYC).", "r²SCAN single point, 6 runs (5 atoms): from 3 s (360 k-points, light settings) to 7 s (1,215 k-points) on 4 vCPUs (AMD EPYC), summing to 30 s.", "r²SCAN single point, 3 runs: from 23 s (5 atoms, 1,152 k-points) to 5.8 min (60 atoms, 96 k-points) on 16 vCPUs (Intel Xeon), summing to 6.5 min.", "r²SCAN relaxation, 2 runs (5 atoms, 5 steps): 5 s (180 k-points) and 7 s (384 k-points) on 4 vCPUs (AMD EPYC).", "r²SCAN relaxation (60 atoms, 36 k-points, 4 steps): 3.3 min on 16 vCPUs (Intel Xeon).", "r²SCAN single point with band energies (5 atoms, 500 k-points, bands at 366 k-points): 9 s on 4 vCPUs (AMD EPYC).", "The learned potential PET-MAD, relaxations of the shaken end members, with the choice of their supercell (60 atoms): 25 s on 4 vCPUs (AMD EPYC).", "icet and the learned potential PET-MAD, search for a special quasirandom structure, and its relaxation to start DFT from (60 atoms): 39 s on 4 vCPUs (AMD EPYC).", "Together these used 3.0 vCPU-hours.", "Its runs, timed or not, include those on its pure end members."]}}